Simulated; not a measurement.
{"formula": "Ca2CuF8", "space_group": "C2/m", "property": "surface energy and band edges", "of": {"face": "(1 1 0)", "terminations": ["F, with Cu at 0.26 Å beneath it as cut", "F, with F at 1.09 Å and Ca at 1.28 Å beneath it as cut"]}, "method": {"name": "r²SCAN on a slab, with HSE06 for the band edges that are marked so", "program": "dft", "known_error": "Magnets with a gap are untested, and on ten faces of other crystals ionisation energies were on average 0.8 eV too low in r²SCAN and 0.4 eV off in HSE06, and up to 1.7 and 1.1 too low."}, "notes": ["The slab was started in the crystal's magnetic order, and no other was tried at the face.", "The band edges are the crystal's own, and leave out the face's states in the gap, which either side may hold.", "The moments are sizes, for each element's outermost atoms, however deep those lie. Each is within a sphere whose radius is about 0.4 of its atom's shortest bond, so a change in that bond at the face changes the value by that alone.", "The cut breaks 7.9 Ca–F (2.36 to 2.47 Å) and 7.9 Cu–F (1.74 to 1.87 Å) bonds per nm², for the two new faces together.", "The slab's two sides differ, so its energy and stress are their means, and any pair of numbers is in the order of the terminations.", "The slab's atoms weren't shaken in DFT, so any distortion that orders the orbitals at the face may have been missed. In our tests with a U on six faces whose ions have a choice of orbitals, shaking lowered two surface energies, by 12 and 23%.", "The slab is bare and stoichiometric. A learned potential (PET-OMat) chose its cut and starting positions, from which r²SCAN relaxed it, with its middle held. A reconstruction may have been missed.", "The remaining notes are on the crystal's structure and ground state.", "r²SCAN can choose the wrong magnetic order, or give one to a crystal that really has none."], "caution": "Some of these results are doubtful; see the notes after them.", "structure": {"cell": {"a": 9.458, "b": 7.185, "c": 4.435, "beta": 110.17}, "sites": [["Ca", "4i", 0.3409, 0, 0.6407], ["Cu", "2a", 0, 0, 0], ["F", "4i", 0.1124, 0, 0.7626], ["F", "4i", 0.4082, 0, 0.1903], ["F", "8j", 0.1301, 0.177, 0.2621]], "relaxed_in": "r²SCAN", "starting_structure": "a calculated one from the Alexandria database", "slab": {"atoms": 66, "thickness_A": 16.8, "surface_cell": {"a": 5.94, "b": 8.87, "gamma": 105.9}}}, "values": {"mean_surface_energy_J_per_m2": 0.59, "ionisation_energy_eV": [10.2, 8.5], "electron_affinity_eV": [9.84, 8.14], "ionisation_energy_hse06_eV": [11.36, 9.55], "electron_affinity_hse06_eV": [9.84, 8.03], "filled_surface_states_above_valence_top_eV": 0.23, "mean_tensile_surface_stress_averaged_over_directions_N_per_m": 0.6, "outer_atoms_move_out_from_slab_middle_A": [{"F": -0.27}, {"F": -0.4}], "moment_within_spheres_of_topmost_atoms_μB": [{"Cu": 0.0}, {"Cu": 0.6}], "their_moment_within_spheres_in_the_crystal_μB": [{"Cu": 0.6}, {"Cu": 0.6}]}, "ground_state": {"method": "r²SCAN", "program": "dft", "energy_above_hull_meV_per_atom": 40, "magnetic_order": "antiferromagnetic"}, "notes_on_the_results": {"notes": ["The electron affinity lies outside the usual range, so it may be wrong.", "Relaxing moves F atoms by up to 1.5 Å, so the values are of a face that has rearranged, and may no longer end as it was cut.", "Another cut of this face gives 0.57 J/m², as the mean of its two sides.", "The remaining notes are on the crystal's structure and ground state.", "Without a U, the gap in r²SCAN of a compound with moments on an open d shell can be several times too narrow."]}, "run_times": {"this_property": ["The learned potential PET-OMat, first guess at the structure, which DFT may not use (22 atoms): 11 s on 4 vCPUs (AMD EPYC).", "The learned potential PET-OMat, screening and relaxations of candidate slabs, 3 runs (at most 96 atoms): from 1.8 min (1 face) to 11 min (12 faces) on 16 vCPUs (AMD EPYC), summing to 17 min.", "r²SCAN relaxation in a fixed cell, 10 runs (spin-polarised, cell with vacuum): from 83 s (66 atoms, 9 k-points, 6 steps) to 8.4 min (110 atoms, 24 k-points, 4 steps) on 16 vCPUs, summing to 37 min.", "r²SCAN single point, 17 runs (spin-polarised): from 11 s (22 atoms, 140 k-points) to 11 min (110 atoms, 48 k-points, cell with vacuum) on 16 vCPUs, summing to 50 min.", "r²SCAN single point with band energies, 5 runs (spin-polarised): from 14 s (22 atoms, 75 k-points, bands at 1 k-point) to 17 min (110 atoms, 48 k-points, bands at 14 k-points, cell with vacuum) on 16 vCPUs (Intel Xeon), summing to 39 min.", "r²SCAN single point with band energies (22 atoms, 30 k-points, bands at 1 k-point, spin-polarised): 35 s on 4 vCPUs (Intel Xeon).", "HSE06 single point with band energies (22 atoms, 30 k-points, bands at 6 k-points, spin-polarised): 95 s on 16 vCPUs (Intel Xeon).", "HSE06 single point, 4 runs (spin-polarised, cell with vacuum): from 4.1 min (44 atoms, 6 k-points) to 15 min (66 atoms, 6 k-points) on 16 vCPUs (Intel Xeon), summing to 29 min.", "Together these used 46 vCPU-hours.", "These runs were for 4 cuts of its faces together."]}}